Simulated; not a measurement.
{"formula": "GeSbS", "space_group": "C2/m", "property": "Seebeck coefficient against doping and temperature", "of": {"carriers": "holes"}, "method": {"name": "Boltzmann equation at a constant relaxation time, on r²SCAN's bands with spin–orbit coupling and without rVV10", "program": "The DFT code and BoltzTraP2 26.3.1", "known_error": "In our tests on six undoped semimetals at 300 K, it had the wrong sign in four, and missed the measured coefficients by 9 to 177 μV/K. In later tests with the DFT code on ScAs and WSi₂, whose bands overlap by over 1 eV, it had the right signs, and missed their small coefficients by up to 7 μV/K. Our only test on a doped crystal whose bands overlap by over 0.1 eV in r²SCAN was Cu₃SbSe₄, which is really a semiconductor, and there it missed measured coefficients by up to 340 μV/K."}, "notes": ["Each mass is that of one parabolic band with as many holes and the same conductivity or Seebeck coefficient. Those are of the holes alone, and count the undoped crystal's own among them.", "While one sign of carrier conducts, the coefficient depends on how the relaxation time changes with energy, and not on its length. The second set of values has scattering in proportion to the density of states, which in doped crystals missed measurements by more, nearly always falling short, and sometimes had the wrong sign. Among undoped semimetals it had the measured sign in CoSi, NbP, NbAs, TaAs and ScAs, but on r²SCAN's bands not in Fe₂VAl.", "Doping only moves the Fermi level in the static crystal's bands, which is crude at 10²¹ per cm³. Phonon drag and polarons are left out, and whether the crystal can be so doped or so heated isn't calculated."], "caution": "Some of these results are doubtful; see the notes after them.", "values": {"seebeck_coefficient_microvolt_per_K": null}, "structure": {"cell": {"a": 14.663, "b": 3.292, "c": 7.068, "beta": 114.19}, "sites": [["Ge", "4i", 0.0715, 0, 0.3631], ["Sb", "4i", 0.1288, 0, 0.7751], ["S", "4i", 0.3646, 0, 0.7583]], "relaxed_in": "r²SCAN+rVV10", "starting_structure": "a calculated one from the Alexandria database"}, "ground_state": {"method": "r²SCAN+rVV10", "program": "dft", "energy_above_hull_meV_per_atom": 68, "magnetic_order": "none"}, "notes_on_the_results": {"notes": ["The interpolation misses further points by about 20 meV and puts a band edge 74 meV beyond every calculated level, which is more than our check allows. So the figures are only a guide, and aren't counted as this crystal's values.", "The undoped crystal's own electrons and holes change the coefficient by 10 μV/K or more up to 10²¹ per cm³ at 300 K, up to 10²¹ at 600 K and up to 10²¹ at 900 K, and the second set's often at heavier doping and lower temperature too. Those values, of which some even have their sign reversed, hang on the overlap, and on giving electrons and holes the same relaxation time. r²SCAN can close a real gap.", "The bands have an overlap of 3.19 eV, against an overlap of 3.19 eV without spin–orbit coupling. A narrow gap or an overlap can change much with the method, and these results with it.", "Within 0.3 eV of their top, the valence bands have maxima at the zone-boundary point k = (1, 0, −0.5) (one valley). Here k is in the reciprocal axes of the conventional cell. Valleys with a barrier of under 15 meV between them count as one.", "BoltzTraP2 interpolated the bands from 614 k-points that symmetry leaves distinct, and misses further points in and around the overlap by about 20 meV.", "If the real crystal has a gap, even HSE06 may leave it too narrow or closed, since the structure was relaxed without one, which can move the bonds that set it.", "The undoped values hang on the overlap, and the coefficient above all on the assumption that electrons and holes have the same relaxation time.", "The values without an axis are for grains of all orientations side by side. In so low a symmetry the axes are the conductivity's principal ones, which are found anew at each doping and temperature. It can conduct under 5% as well along the third as it does at best, so the coefficient there is of little use, and a few carriers of the other sign can set it.", "The highest power factor is sought among the dopings of 10¹⁷ to 10²¹ per cm³ that give the coefficient the carriers' own sign, and leave the Fermi level within 0.5 eV of the overlap. At 600 and 900 K there is no such doping. At 300 K its coefficient is under 100 μV/K in size, so the carriers' own conduction of heat would leave a poor thermoelectric."]}, "run_times": {"this_property": ["r²SCAN single point, 2 runs (6 atoms): 6 s (64 k-points) and 17 s (648 k-points) on 4 vCPUs (AMD EPYC).", "r²SCAN single point with band energies (6 atoms, 288 k-points, bands at 424 k-points): 15 s on 16 vCPUs (AMD EPYC).", "r²SCAN+SOC single point with band energies, 3 runs (6 atoms, 405 k-points): from 31 s (bands at 86 k-points) to 78 s (bands at 266 k-points) on 16 vCPUs (Intel Xeon), summing to 2.5 min.", "BoltzTraP2, band interpolation and Boltzmann transport (6 atoms, 9 bands, 614 irreducible k-points): 9 s on 4 vCPUs (Intel Xeon).", "BoltzTraP2, band interpolation and search for valleys (6 atoms, 9 bands, 614 irreducible k-points): 5 s on 4 vCPUs (Intel Xeon).", "Together these used 47 vCPU-minutes."]}}